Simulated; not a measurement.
{"formula": "Y8SiSe3S3", "space_group": "R-3m", "property": "orbital make-up of the electronic states", "method": {"name": "r²SCAN, with Löwdin's projections of the states", "program": "our DFT code", "known_error": "In our tests on 61 crystals, our DFT code and VASP agreed within 0.05 eV on a centre and 1 point on a share nine times in ten, but another choice of orbitals often changes a share by 10 to 60% of itself, and typically moves a centre by 0.1 eV, or by 0.3 for an early metal's d and 0.7 for a metal's p."}, "notes": ["Our DFT code projects the states on free atoms' orbitals, made orthogonal by Löwdin's method, and our own script averages over energy, so counts and shares are approximate.", "A shell's centre is the mean energy of the middle 80% of its filled states, over all its element's atoms, and its marks are the means around their 10% and 90% points. Its count includes its share of the bonds, so a formally empty shell has one too.", "Energies are from the Fermi level, and states are counted down to −17 eV. A shell may have gaps between its marks, so its centre is a mean and needn't be a level. Weight in a distant band can pull a mark far out, and the centre too.", "Densities of states are of both spins, and are converged to about 5%, except beside narrow peaks and in dips. Those at the Fermi level are averaged over about 0.1 eV, so beside a steep edge they take in its tail.", "The rest of the states lies in shells that aren't named, such as most elements' outer s, or in no orbital, as between the atoms. Most metals' empty p shells aren't projected on, so their neighbours' counts and shares take in part of that weight.", "The d shell of Y is wide enough to take in part of the neighbours' states, so its weight in the filled states and at the Fermi level can be too high.", "These states are calculated without spin–orbit coupling, which would split Se 4p."], "structure": {"cell": {"a": 7.955, "c": 19.773}, "sites": [["Y", "6c", 0, 0, 0.2574], ["Y", "18h", 0.1658, 0.8342, 0.5884], ["Si", "3a", 0, 0, 0], ["Se", "9d", 0.5, 0, 0.5], ["S", "9e", 0.5, 0, 0]], "relaxed_in": "r²SCAN", "starting_structure": "a calculated one from the Alexandria database"}, "values": {"filled_shells": {"Y 4d": {"electrons_per_atom": 2.1, "centre_eV": null, "lower_mark_eV": null, "upper_mark_eV": -0.4}, "Si 3p": {"electrons_per_atom": 3.2, "centre_eV": -2.15, "lower_mark_eV": -3.3, "upper_mark_eV": -1.7}, "Se 4p": {"electrons_per_atom": 4.6, "centre_eV": -4.83, "lower_mark_eV": -6.0, "upper_mark_eV": -3.9}, "S 3p": {"electrons_per_atom": 4.6, "centre_eV": -5.44, "lower_mark_eV": -6.3, "upper_mark_eV": -4.4}}, "states_at_the_fermi_level_per_eV_per_atom": 0.38, "mean_states_per_eV_per_atom_in_ranges_from_the_fermi_level": {"−1.5 to 0 eV": 0.35, "−0.3 to 0 eV": 0.36, "0 to 0.3 eV": 0.39, "0 to 1.5 eV": 0.55}, "shares_at_the_fermi_level_percent": {"Y 4d": 84, "Se 4p": 3, "S 3p": 3, "Si 3p": 1, "the rest": 9}, "states_at_the_fermi_level_per_eV_per_atom_of_its_element": {"Y 4d": 0.59, "Si 3p": 0.051, "Se 4p": 0.063, "S 3p": 0.049}}, "ground_state": {"method": "r²SCAN", "program": "our DFT code", "energy_above_hull_meV_per_atom": 14, "magnetic_order": "none"}, "notes_on_the_results": {"notes": ["Part of Y 4d lies far down, among the s bands, which pull its lower mark down to −9.6 eV, and can pull its centre too, which comes out at −3.21 eV, so neither is given as a value.", "Within 1.5 eV of the Fermi level the density of states, per eV and atom and averaged over about 0.1 eV, is highest (0.78) at the upper end of that range. Within 1.5 eV of the Fermi level it is lowest (0.066) at the lower end of that range."]}, "run_times": {"this_property": ["Our DFT code, r²SCAN single point with density of states (15 atoms, 6×6×6 k-mesh, 10×10×10 k-mesh for the density of states): 32 s on 16 vCPUs (AMD EPYC)."]}}